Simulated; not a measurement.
{"formula": "KAlWO5", "space_group": "C2/c", "property": "refractive index and optical absorption", "method": {"name": "r²SCAN by independent particles, moved to HSE06's gap, without excitons, local fields, phonons or spin–orbit coupling", "program": "dft", "known_error": "In our tests on 54 crystals with direct gaps over 1.2 eV, it missed the refractive index measured below the gap by 3% on average, while Abbe numbers were about a quarter too high, and absorption near the edge was often only half the measured."}, "notes": ["If p, d or f levels of W form a band edge, spin–orbit coupling mixes them, which can brighten a weak or forbidden transition, though not one that parity forbids, and can shrink the spread between polarisations.", "The onsets share the error of HSE06's gap. In our tests on 35 oxides of early transition metals to which it gave over 4 eV, HSE06's gap was always wider than the measured one, mostly an edge of absorption, by 1.0 eV on average.", "Coordinates of k are in the reciprocal axes of the conventional cell.", "The remaining notes are on the crystal's structure and ground state.", "In a wide-gap oxide of Ti, V, Nb, Ta, Mo or W, the gap in r²SCAN is typically 0 to 15% below the measured edge of absorption, by our tests."], "caution": "Some of these results are doubtful; see the notes after them.", "structure": {"cell": {"a": 6.994, "b": 9.096, "c": 7.395, "beta": 116.06}, "sites": [["K", "4e", 0, 0.3295, 0.25], ["Al", "4e", 0, 0.6876, 0.25], ["W", "4a", 0, 0, 0], ["O", "4e", 0, 0.0538, 0.25], ["O", "8f", 0.0833, 0.1941, 0.607], ["O", "8f", 0.2126, 0.4318, 0.8972]], "relaxed_in": "r²SCAN", "starting_structure": "a calculated one from the Alexandria database"}, "values": {"refractive_index_at_long_wavelengths": 2.01, "electronic_permittivity": 4.03, "refractive_index_at_589_nm": 2.08, "refractive_index_at_589_nm_by_polarisation": {"nearly perpendicular to the bc plane": 2.05, "along b": 2.06, "at 3° from c": 2.12}, "birefringence_at_long_wavelengths": 0.057, "birefringence_at_589_nm": 0.067, "abbe_number": 20, "onset_of_direct_absorption_at_1_per_μm_eV": 4.18, "onset_above_band_gap_eV": 0.16, "onset_of_direct_absorption_at_10_per_μm_eV": 4.66, "direct_absorption_at_589_nm_per_μm": 0, "efficiency_of_an_ideal_solar_cell_0.5_μm_thick_by_direct_absorption_percent": 0.0}, "ground_state": {"method": "r²SCAN", "program": "dft", "energy_above_hull_meV_per_atom": 79, "magnetic_order": "none"}, "notes_on_the_results": {"notes": ["Every transition is moved up by 0.97 eV, which makes the least direct gap 4.05 eV, as in HSE06. The band gap in HSE06 is 4.02 eV, and without phonons nothing is absorbed between the two.", "The transition across r²SCAN's least direct gap, at a point near k = (0.42, 0.07, −0.01), is forbidden or nearly so: its Kane energy 2|p|²/m is under 0.01 eV. The first transition at that point whose mean Kane energy is 1 eV or more lies 1.44 eV higher.", "Some polarisation reaches 1 per μm at 4.16 eV, and at 4.28 eV all of them do, a spread of 0.12 eV. The first polarisation lies at 14° from a and the last at 6° from c, 84° apart.", "Up to 11 eV, the mean ε₂, smoothed by 0.1 eV, has peaks of 10 at 5.5 eV and 2.1 at 9.6 eV.", "Spin–orbit coupling, which is left out, narrows the least direct gap by 0.07 eV, and may move the onsets by as much."]}, "run_times": {"this_property": ["HSE06 single point with band energies (16 atoms, 30 k-points, bands at 6 k-points): 17 s on 16 vCPUs (Intel Xeon).", "r²SCAN single point with independent-particle optics (16 atoms, 84 k-points, 113 bands, k·p interpolation between the k-points): 57 s on 4 vCPUs (Intel Xeon).", "r²SCAN single point with independent-particle optics (16 atoms, 84 k-points, 1 k-point for the optics, 36 empty bands): 16 s on 4 vCPUs (Intel Xeon).", "Together these used 9.4 vCPU-minutes."]}}